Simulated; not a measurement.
{"formula": "Mn2Pt9Sn", "space_group": "P4/mmm", "property": "magnetocrystalline anisotropy and orbital moments", "method": {"name": "r²SCAN with spin–orbit coupling, in the projected form, by second variation, summed by tetrahedra", "program": "dft", "known_error": "On 20 ferromagnetic metals in our tests, given their measured structures and orders, it had the measured easy direction for 16 and the anisotropy constant within a factor of two for 10, but another order can reverse its sign. r²SCAN has no unique form for spins that can tilt. On 60 random magnets with small cells, in the DFT code but with smearing, older PAW data and coarser k-meshes, the spin–orbit part in its multicollinear form, which we trust less, differed from the projected form's by a median of 21%, and had the other sign for 6. In the projected form, second variation came within 10% of self-consistent runs for 56 of the 58 of those that had both."}, "notes": ["The anisotropy field is 2K/M, the magnetic hardness is √(K/μ₀M²), and the bound on the energy product is for a coercivity as large as that field.", "With so heavy an element, second variation can be a third off a self-consistent result.", "The anisotropy is for 0 K, and includes the dipolar energy. We haven't tested the orbital moments against measurements.", "An element's sites are numbered as they come in the structure.", "The remaining notes are on the crystal's structure and ground state.", "r²SCAN can give a metal moments that are too large, or that the real one lacks, and can choose the wrong order."], "values": {"anisotropy_constant_MJ_per_m3": 1.47, "anisotropy_energy_meV_per_magnetic_atom": 0.85, "easy_axis": "c", "direction_is_clear_of_the_k_point_error": true, "anisotropy_field_T": 6.1, "magnetic_hardness_parameter": 2.25, "bound_on_the_energy_product_kJ_per_m3": 72, "spin_magnetisation_T": 0.6, "orbital_moments_μB": {"spins along c": {"Mn": 0.024, "Pt1": -0.003, "Pt2": 0.023, "Pt3": 0.029, "Pt4": 0.011, "Sn": -0.004}, "spins along [110]": {"Mn": 0.025, "Pt1": 0.005, "Pt2": 0.022, "Pt3": 0.018, "Pt4": 0.006, "Sn": 0.0}}}, "structure": {"cell": {"a": 3.951, "c": 11.849}, "sites": [["Mn", "2g", 0, 0, 0.3376], ["Pt", "1c", 0.5, 0.5, 0], ["Pt", "2e", 0, 0.5, 0.5], ["Pt", "2h", 0.5, 0.5, 0.3363], ["Pt", "4i", 0, 0.5, 0.1739], ["Sn", "1a", 0, 0, 0]], "relaxed_in": "r²SCAN", "starting_structure": "a calculated one from the Alexandria database"}, "ground_state": {"method": "r²SCAN", "program": "dft", "energy_above_hull_meV_per_atom": 10, "magnetic_order": "ferromagnetic"}, "notes_on_the_results": {"notes": ["Spin–orbit coupling is added to the collinear state by second variation. In r²SCAN the spin moments within atomic spheres are Mn 4.10, Pt1 0.05, Pt2 0.25, Pt3 0.22, Pt4 0.12 μB.", "The easy axis is c. Spins at right angles to it, along [110], cost 0.85 meV per magnetic atom more, so K = 1.47 MJ/m³, to within about 0.21 from the k-points and how they are summed.", "In meV per magnetic atom, the energy along [110] less that along c is made of +0.65 from spin–orbit coupling in second variation with smearing, +0.24 from removing the smearing and −0.04 from the dipolar fields between the atoms (without a sample's shape). Half the change in each element's spin–orbit energy is Mn +0.04, Pt +0.04, Sn +0.06. That splits what two elements cause together equally between them, and would add up to the first part if second order were exact. Here the shares add up to +0.15, which is far from it, so they are at best a rough guide to which element causes the anisotropy.", "Orbital moments are means over a site's atoms, projected on orthogonalised (Löwdin) atomic orbitals, in second variation, and positive where parallel to the atom's spin.", "The dipolar part is summed over the spin density of the run without spin–orbit coupling. It leaves out each atom's field on itself, taking an atom to be all the points that lie nearest to it.", "In its projected form, r²SCAN sees the spin density only along the direction that is being tested, so a tilt of the spins away from that direction has no exchange field.", "By the DFT code's own check, second variation's spin–orbit part may be off even in sign, through terms of higher order in the coupling or too coarse a k-mesh.", "The finest k-mesh has 5,400 points. The directions' energies are summed on it by tetrahedra, which have no smearing but converge more slowly with the k-mesh. The density, the spin and orbital moments and the elements' shares have a Gaussian smearing of 0.1 eV. The PAW data and the cutoff, of 627 eV, are the defaults of the DFT code."]}, "run_times": {"this_property": ["r²SCAN single point (12 atoms, 200 k-points, spin-polarised): 44 s on 4 vCPUs (Intel Xeon).", "NumPy and SciPy, dipolar sum over the spin density: 10 s on 4 vCPUs (Intel Xeon).", "r²SCAN single point with force-theorem magnetic anisotropy, continued from the converged state, 2 runs (12 atoms, 200 k-points, spin-polarised): 5.4 min (1,600-point k-mesh for the non-self-consistent bands) and 13 min (5,400-point k-mesh for the non-self-consistent bands) on 4 vCPUs (Intel Xeon).", "Together these used 76 vCPU-minutes."]}}